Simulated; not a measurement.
{"fragment": "CH3NH2", "formula": "CH5N", "face": "NiSi₂(111)", "about": "Part of a network of reactions for the thermal atomic layer deposition of NiSi2 on itself. The slab was cut from the crystal at rev-vdW-DF2's lattice (a = 5.437 Å), and is 10.9 Å thick, with its lowest 50% of atoms held and Si outermost. In rev-vdW-DF2 it had the lowest surface energy of 18 endings of 9 low-index faces that aren't polar, each in its smallest cell, at chemical potentials midway between those of the film's equilibria with its two neighbouring solids. In rev-vdW-DF2's tests of this slab with Cl, CO and an adatom, a finer k-mesh than the energies' moved an energy of adsorption by up to 0.02 eV (2.5%), a wider cell (where the site was the same) by 0.009 eV (1.1%), and more held layers by 0.01 eV (1.2%), where the percentages are of those energies' mean size.", "method": "Plane-wave PAW DFT. rev-vdW-DF2 made the structures and vibrations, from starts that learned potentials proposed, and r²SCAN+rVV10, optB88-vdW and RPBE are single points on those structures. optB88-vdW is close kin to rev-vdW-DF2, so their agreement shows little, and RPBE has no dispersion, so it binds large fragments too weakly. A star marks what is adsorbed. Each fragment is alone in its cell on a clean face, where a film that grows is crowded and rough. Energies are electronic, with no zero-point energy unless they say so. The slab is Ni36Si72, with its lowest 54 atoms held, in a cell of 1.15 nm² by 27.5 Å, with a dipole correction. Its k-mesh is 2×2 shifted for structures and 3×3 shifted for energies, which are extrapolated from a Gaussian smearing of 0.2 eV. Each energy had a search for lower electronic states. rev-vdW-DF2's also tested for a magnet, and the other methods have spin only where it found one. Free molecules and solids were relaxed in rev-vdW-DF2 too, in cells and meshes of their own, and each method has one cutoff for them and the slab. Atoms count as bonded within 1.22 times the sum of their covalent radii plus 0.1 Å, and hollows of different stacking aren't told apart. Wavenumbers are with the slab held still, so by the reduced mass the stretch of a bond to one of its atoms is too low, by up to about half where that atom is much the lighter.", "search": "The learned potential PET-MAD relaxed 40 starts, which were made by docking it at random sites. It then tried 16 changes to the lowest. Another learned potential relaxed 96 more starts. DFT relaxed 2 of the proposed structures.", "known_errors": ["Against 9 binding energies of H, O and small molecules on Ru, Rh and Ir, derived from measurements, the mean absolute error was 0.33 eV (29% of the mean size) in rev-vdW-DF2, 0.49 (43%) in r²SCAN+rVV10, 0.33 (29%) in optB88-vdW and 0.29 (25%) in RPBE. In rev-vdW-DF2, all of them were too strong. RPBE's error is mostly that of NH₃ and two alkanes, which it binds too weakly or not at all. In rev-vdW-DF2, 7 differences between them of over 0.2 eV (0.61 on average) were 25% off, and 100% had the right sign. So rev-vdW-DF2 missed our pass mark (0.2 eV and 25%, with differences under 50% off and 85% right in sign). Trends between faces are barely tested. No measured case had a halogen, a precursor or a large ligand, or was on Mo or a compound.", "A random 75 early fragments were searched again, about three times as hard and from another seed. In rev-vdW-DF2 that found a state over 0.1 eV lower (3% of a mean formation energy) in 6 of them, by at most 0.8 eV. The larger ones among them had had about 50 to 65 starts on PET-MAD, where later ones have 112."], "adsorption_energy_eV": {"reaction": "CH3NH2(g) → CH3NH2*", "rev-vdW-DF2": -1.08, "r²SCAN+rVV10": -1.26, "optB88-vdW": -1.07, "RPBE": -0.5, "range": "0.76 eV, 78% of their mean size (0.19 eV without RPBE)", "signs": "agree"}, "formation_energy_eV": {"reaction": "CH4(g) + NH3(g) → CH3NH2* + H2(g)", "rev-vdW-DF2": -0.04, "r²SCAN+rVV10": -0.11, "optB88-vdW": -0.04, "RPBE": 0.66, "range": "0.77 eV, 362% of their mean size (0.07 eV without RPBE)", "signs": "differ, but only by RPBE's"}, "desorption": {"about": "Whole, by detailed balance with an ideal gas, assuming that every collision sticks with no barrier, on 15 sites a nm². It may react sooner. The adsorbate's atoms vibrate harmonically on a rigid slab, with imaginary modes and those under 50 cm⁻¹ raised to that, which understates the entropy of what is loosely bound.", "°C": [200, 300, 400], "rev-vdW-DF2_zero_point_change_on_adsorbing_eV": 0.09, "free_energy_of_adsorption_at_10_Pa_eV": {"rev-vdW-DF2": [0.18, 0.42, 0.66], "r²SCAN+rVV10": [-0.01, 0.24, 0.48], "optB88-vdW": [0.18, 0.42, 0.66], "RPBE": [0.76, 1.0, 1.24]}, "log10_rate_constant_per_s": {"rev-vdW-DF2": [6.0, 7.8, 9.0], "r²SCAN+rVV10": [4.1, 6.2, 7.7], "optB88-vdW": [6.1, 7.8, 9.1], "RPBE": [12.2, 12.9, 13.4], "range": [8.1, 6.7, 5.7], "range_without_RPBE": [2.0, 1.6, 1.4]}}, "in_rev-vdW-DF2": {"bonded": "N to 1 Si", "bonds_to_the_slab_Å": {"N5–Si(s)": [1.98]}, "own_bonds_Å": {"C1–H2": 1.1, "C1–H3": 1.1, "C1–H4": 1.1, "C1–N5": 1.49, "N5–H6": 1.03, "N5–H7": 1.03}, "bader_charge_e": 0.0, "bader_charges_e": {"C1": 0.28, "H2": 0.05, "H3": 0.03, "H4": 0.05, "N5": -1.19, "H6": 0.39, "H7": 0.39}, "work_function_eV": {"clean": 4.74, "with_it": 3.7}, "largest_move_of_a_slab_atom_Å": 0.08, "wavenumbers_cm-1": "57 73 80 204 212 364 655 963 986 1028 1217 1274 1399 1445 1446 1546 2956 3039 3045 3269 3333", "structure_Å": "C1 0.00 0.00 2.72; H2 0.91 0.57 2.47; H3 -0.01 -0.25 3.78; H4 -0.88 0.60 2.45; N5 -0.01 -1.24 1.89; H6 0.80 -1.84 2.09; H7 -0.85 -1.81 2.08; Si(s) 0.00 -1.00 -0.08"}, "run_times": ["a search for a fragment's poses with the learned potential PET-MAD (115 atoms): 350 s on 16 vCPUs (AMD EPYC).", "relaxations with a learned potential, and not DFT (115 atoms): 14 s on one shared H100.", "rev-vdW-DF2 relaxation of a slab, 3 runs (108 to 115 atoms): 33 to 725 s each on 16 vCPUs (AMD EPYC, Intel Xeon).", "rev-vdW-DF2 single point on a slab, with a search for lower electronic states, 3 runs (108 to 115 atoms): 26 to 362 s each on 16 vCPUs (AMD EPYC).", "r²SCAN+rVV10 single point on a slab, with a search for lower electronic states, 2 runs (108 to 115 atoms): 128 to 139 s each on 16 vCPUs (AMD EPYC).", "optB88-vdW single point on a slab, with a search for lower electronic states, 2 runs (108 to 115 atoms): 47 to 144 s each on 16 vCPUs (AMD EPYC, Intel Xeon).", "RPBE single point on a slab, with a search for lower electronic states, 2 runs (108 to 115 atoms): 45 to 50 s each on 16 vCPUs (AMD EPYC).", "rev-vdW-DF2 force constants of an adsorbate by finite differences in the DFT code, 2 runs (115 atoms): 297 to 361 s each on 16 vCPUs (AMD EPYC)."]}